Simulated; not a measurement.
{"formula": "AuIr(SO4)2", "space_group": "C2/m", "property": "Mössbauer parameters", "of": {"nucleus": "193Ir"}, "method": {"name": "r²SCAN", "program": "dft", "known_error": "These runs use's own PAW data, which differ from the ground state's."}, "notes": ["Spin–orbit coupling is left out, which can move the gradients at and beside Au and Ir. In our tests it moved some heavy elements' by next to nothing, and Bi's in Bi₂Se₃ by over half.", "The remaining notes are on the crystal's structure and ground state.", "In our tests on compounds of Rh, Ir, Pd, Pt or Au with oxygen or a halogen, the gap in r²SCAN was typically 30 to 50% narrower than HSE06's, which may itself be too wide."], "values": {"sites": {"Ir": {"isomer_shift_mm_per_s": -2.91, "quadrupole_splitting_mm_per_s": 1.0, "Vzz_1e21_V_per_m2": 6.48, "asymmetry": 0.1, "Vzz_axis": "at 28° to its shortest bond (to O)"}}}, "structure": {"cell": {"a": 8.089, "b": 5.212, "c": 8.106, "beta": 98.7}, "sites": [["Au", "2a", 0, 0, 0], ["Ir", "2c", 0, 0, 0.5], ["S", "4i", 0.3318, 0, 0.3065], ["O", "4i", 0.2337, 0, 0.14], ["O", "4i", 0.2393, 0, 0.45], ["O", "8j", 0.0581, 0.2684, 0.6836]], "relaxed_in": "r²SCAN", "starting_structure": "a calculated one from the Alexandria database"}, "ground_state": {"method": "r²SCAN", "program": "dft", "energy_above_hull_meV_per_atom": 68, "magnetic_order": "none"}, "notes_on_the_results": {"notes": ["The parameters are for atoms at rest. Velocities are for the γ ray of 73 keV. The splitting has the sign of eQVzz, for the ground level's tabulated quadrupole moment Q of +751 mb (Stone, IAEA, INDC(NDS)-0833, 2021).", "By Löwdin's projections in the DFT code, Ir's d orbitals hold 7.23 electrons, and dxy + dx²−y² − (dxz + dyz)/2 − dz² is +0.05, with z along the axis of Vzz. These counts move charge from anions to cations, so they compare only between sites with like neighbours, and to about 0.03 electron. A positive imbalance makes Vzz more positive, but uneven p orbitals, which aren't counted, often outweigh it.", "The isomer shift is against Ir metal, from the density at the nucleus by a straight line that is fitted to the measured shifts of 7 sites. So few sites make the known error itself unsure, and five of them are complex ions, which we calculated in salts of our own choice."]}, "run_times": {"this_property": ["r²SCAN single point with electric field gradients (12 atoms, 256 k-points): 31 s on 4 vCPUs (Intel Xeon).", "r²SCAN single point (12 atoms, 256 k-points): 22 s on 4 vCPUs (AMD EPYC).", "Together these used 3.5 vCPU-minutes."]}}